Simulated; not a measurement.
{"formula": "MnRhPdSn", "space_group": "I-4m2", "property": "plasma frequency and Fermi velocity", "method": {"name": "r²SCAN", "program": "The DFT code and BoltzTraP2 26.3.1", "known_error": "In our tests on 28 metals, its plasma frequencies missed the measured ones by 13% in the median and were mostly too high, most of all in the magnets Fe and FeSn, at 1.7 and 2.6 times the measured."}, "notes": ["BoltzTraP2 interpolated the bands from 520 irreducible k-points. The sums over the Fermi surface are at 300 K, without spin–orbit coupling. The plasma frequency is Drude's, unscreened. All electrons are taken to have one mean free path λ, which isn't calculated. Correlations that make electrons heavier are left out.", "These are the figures of the magnetic order that is given, and can change much with that order.", "The remaining notes are on the crystal's structure and ground state.", "r²SCAN can give a metal moments that are too large, or that the real one lacks, and can choose the wrong order."], "caution": "The crystal's structure or ground state is in some doubt; see the notes after the results.", "structure": {"cell": {"a": 4.598, "c": 5.972}, "sites": [["Mn", "2a", 0, 0, 0], ["Rh", "2c", 0, 0.5, 0.25], ["Pd", "2d", 0, 0.5, 0.75], ["Sn", "2b", 0, 0, 0.5]], "relaxed_in": "r²SCAN", "starting_structure": "a calculated one from the Alexandria database"}, "values": {"plasma_frequency_eV": 3.97, "rms_fermi_velocity_1e5_m_per_s": 5.14, "resistivity_times_mean_free_path_1e-16_ohm_m2": 16.7, "lowest_plasma_frequency_eV": 2.53, "highest_plasma_frequency_eV": 4.52, "resistivity_times_mean_free_path_along_best_axis_1e-16_ohm_m2": 13.2, "resistivity_times_mean_free_path_along_worst_axis_1e-16_ohm_m2": 36.0}, "ground_state": {"method": "r²SCAN", "program": "dft", "energy_above_hull_meV_per_atom": 43, "magnetic_order": "antiferromagnetic", "kind_of_order_is_decided_in_this_method": false}, "notes_on_the_results": {"notes": ["The plasma frequency is 4.52 eV in the ab plane and 2.53 along c, with a root mean square of 3.97. On their own k-mesh, these sums have 0.36 states per eV and atom at the Fermi level.", "The resistivity times λ is 13.2 × 10⁻¹⁶ Ω m² in the ab plane and 36.0 along c, with a harmonic mean of 16.7.", "The remaining notes are on the crystal's structure and ground state.", "The crystal's relaxation began in space group F-43m with 4 atoms in the primitive cell, and didn't keep that symmetry.", "The magnetic order is undecided, since the lowest states are too close to rank with confidence.", "Against the structure on which the magnetic orders were first compared, the lowest one's relaxation strains the crystal by up to 5.7%."]}, "run_times": {"this_property": ["r²SCAN single point with band energies, 8 runs (16 atoms, 864 k-points, spin-polarised): from 49 s (bands at 38 k-points) to 3.1 min (bands at 320 k-points) on 16 vCPUs (AMD EPYC), summing to 15 min.", "BoltzTraP2, band interpolation and Boltzmann transport, 4 runs (16 atoms, 14 bands): from 12 s (38 irreducible k-points) to 17 s (520 irreducible k-points) on 4 vCPUs (AMD EPYC), summing to 54 s.", "Together these used 4.2 vCPU-hours."]}}